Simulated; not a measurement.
{"formula": "HfTi2Ni2Pd2As4", "space_group": "Pm", "property": "electric field gradients and quadrupole couplings", "method": {"name": "r²SCAN", "program": "our DFT code", "known_error": "In our tests on 74 crystals, 83 quadrupole couplings of various elements lay typically 10% from the measured ones, and within 25% four times in five, though small ones can be far off."}, "notes": ["The gradients are for atoms at rest. Vzz is the tensor's principal value of largest size. A coupling is the size of eQVzz/h, for the isotope's tabulated quadrupole moment Q (Stone, IAEA, INDC(NDS)-0833, 2021). A site's number counts its element's sites in the structure's order.", "Spin–orbit coupling is left out, which can move the gradients at and beside Hf. In our tests it moved some heavy elements' by next to nothing, and Bi's in Bi₂Se₃ by over half."], "caution": "Some of these results are doubtful; see the notes after them.", "values": {"sites": {"Hf": {"Vzz_1e21_V_per_m2": -11.9, "asymmetry": 0.72, "isotope": "177Hf", "quadrupole_coupling_size_MHz": 969, "highest_NQR_line_MHz": 196}, "Ti1": {"Vzz_1e21_V_per_m2": -1.64, "asymmetry": 0.4, "isotope": "49Ti", "quadrupole_coupling_size_MHz": 9.77, "highest_NQR_line_MHz": 2.06}, "Ti2": {"Vzz_1e21_V_per_m2": -0.87, "asymmetry": 0.27, "isotope": "49Ti", "quadrupole_coupling_size_MHz": 5.17, "highest_NQR_line_MHz": 1.1}, "Ni1": {"Vzz_1e21_V_per_m2": 0.97, "asymmetry": 0.18, "isotope": "61Ni", "quadrupole_coupling_size_MHz": 3.8, "highest_NQR_line_MHz": 1.91}, "Ni2": {"Vzz_1e21_V_per_m2": -1.41, "asymmetry": 0.66, "isotope": "61Ni", "quadrupole_coupling_size_MHz": 5.51, "highest_NQR_line_MHz": 2.95}, "Pd1": {"Vzz_1e21_V_per_m2": null}, "Pd2": {"Vzz_1e21_V_per_m2": null}, "As1": {"Vzz_1e21_V_per_m2": 9.7, "asymmetry": 0.01, "Vzz_axis": "towards a neighbouring Ni", "isotope": "75As", "quadrupole_coupling_size_MHz": 73.0, "highest_NQR_line_MHz": 36.5}, "As2": {"Vzz_1e21_V_per_m2": 3.16, "asymmetry": 0.73, "Vzz_axis": "at 54° to its shortest bond (to Ni)", "isotope": "75As", "quadrupole_coupling_size_MHz": 23.8, "highest_NQR_line_MHz": 12.9}, "As3": {"Vzz_1e21_V_per_m2": -3.04, "asymmetry": 0.41, "Vzz_axis": "along b", "isotope": "75As", "quadrupole_coupling_size_MHz": 22.9, "highest_NQR_line_MHz": 11.8}, "As4": {"Vzz_1e21_V_per_m2": 14.0, "asymmetry": 0.88, "Vzz_axis": "at 54° to its shortest bond (to Ni)", "isotope": "75As", "quadrupole_coupling_size_MHz": 105, "highest_NQR_line_MHz": 58.9}}}, "structure": {"cell": {"a": 6.274, "b": 3.761, "c": 7.428, "beta": 91.42}, "sites": [["Hf", "1a", 0, 0, 0], ["Ti", "1b", 0.0728, 0.5, 0.3677], ["Ti", "1b", 0.5677, 0.5, 0.497], ["Ni", "1a", 0.3964, 0, 0.2423], ["Ni", "1b", 0.6815, 0.5, 0.128], ["Pd", "1a", 0.8856, 0, 0.625], ["Pd", "1b", 0.1766, 0.5, 0.7517], ["As", "1a", 0.2977, 0, 0.5458], ["As", "1a", 0.7739, 0, 0.3035], ["As", "1b", 0.3035, 0.5, 0.075], ["As", "1b", 0.7357, 0.5, 0.8161]], "relaxed_in": "r²SCAN", "starting_structure": "a calculated one from the Open Quantum Materials Database"}, "ground_state": {"method": "r²SCAN", "program": "our DFT code", "energy_above_hull_meV_per_atom": 16, "magnetic_order": "none"}, "notes_on_the_results": {"notes": ["In 10²¹ V/m², Vzz comes out as +2.46 (asymmetry 0.13) at Pd1 and −4.4 (asymmetry 0.05) at Pd2. That isn't given as a value, since it's what is left of large parts that cancel, on which our codes have disagreed.", "By Löwdin's projections, As1's p orbital along the axis of Vzz holds 1.24 electrons, and the two across it 1.33 each on average; As2's p orbital along the axis of Vzz holds 1.32 electrons, and the two across it 1.33 each on average; As4's p orbital along the axis of Vzz holds 1.15 electrons, and the two across it 1.30 each on average. These counts move charge from anions to cations, so they compare only between sites with like neighbours, and to about 0.03 electron. In our tests an imbalance of under 0.2 electron followed the gradient poorly.", "The gradient at Ni1 and Ni2 is less sure than the known error says. In our repeats of gradients over 0.3 × 10²¹ V/m² that passed our other checks, our DFT code's and VASP's sizes differed by over a quarter at 17 of 48 sites of Ni and 12 of 44 of Ir, against 4% of all others.", "At Hf, Ti1, Ti2, Ni1 and Ni2, a coarser mesh of k-points may change the gradient by up to a quarter, or by 0.04 × 10²¹ V/m² where it is small.", "Where the asymmetry is near 1, Vzz's sign and axis say little."]}, "run_times": {"this_property": ["Our DFT code, r²SCAN single point with electric field gradients, 2 runs (11 atoms): 29 s (480 k-points) and 52 s (1,080 k-points) on 16 vCPUs (AMD EPYC).", "Our DFT code, r²SCAN single point (11 atoms, 480 k-points): 40 s on 16 vCPUs (AMD EPYC).", "Together these used 32 vCPU-minutes."]}}